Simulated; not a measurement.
{"subject": "Diffusion of one Ag adatom at a B step (with a triangular microfacet) of fcc Co(111)", "series": ["Adatoms at a B step (with a triangular microfacet) of fcc Co(111), in which the adatom changes", "Ag adatoms at a B step (with a triangular microfacet) of metals' close-packed faces, in which the substrate's metal changes"], "substrate": "The cell has Co₉₆ and one adatom, in 10.06 × 11.80 Å at 90°, and is 24.5 Å high. It was cut from the fcc crystal (a = 3.557 Å in RPBE), with close-packed rows along x, and its lowest 48 atoms are held. The slab is the vicinal (3 3 2) face, whose straight steps have no kinks and lie only five or six rows apart. In RPBE the slab's moments of over 0.3 μB are all parallel. The clean slab was relaxed in each semilocal method, also from one random shake, which found nothing lower by over 0.02 eV. No other reconstruction was tried, whatever the real face does.", "method": {"RPBE": "Plane-wave PAW in the DFT code, with a cutoff of 420 eV (the middle of a smooth one), 3 × 3 k-points centred on Γ, Gaussian smearing of 0.15 eV extrapolated to zero, and a dipole correction. Spin is collinear, with a free moment. Each site and saddle is converged to 0.03 eV/Å on DFT's own forces, and each saddle's DFT curvature along its path is negative or nearly zero, unless a doubt says otherwise. Forces had an SCF tolerance of 1e-6 eV an atom, which is looser than the default. Each energy had the default, and the program's search for lower electronic states. In a magnetic slab that search keeps the order of the slab's moments.", "r²SCAN+rVV10": "Converged in the same way at its own lattice constant (-1.5%), with a cutoff of 510 eV. It had a search of its own, from RPBE's paths.", "search": "The learned potential PET-OMat-S v1.0.0, corrected to this case's 34 RPBE points, proposed the structures. From 17 unlike places it found 6 sites and traced 4 paths between sites, and 3 exchanges with one surface atom, of which DFT followed the lowest if it came within about 0.6 eV of the hops. Every energy here is DFT's, but which sites a saddle joins, and the stability of each point in other directions, rest on that corrected potential.", "left_out": "The energies have no zero-point or thermal part, and no spin–orbit coupling. The cell is neutral, and the surface has no defects but those named."}, "known_errors": ["Against 5 measured barriers along steps, r²SCAN+rVV10's median error is 35% (0.27 eV), and against 10 measured Ehrlich–Schwoebel barriers it is 0.15 eV (120% of their mean size), with 0.68 eV the worst. PBEsol's are 39% and 136%, and RPBE's 30% and 98%. Always guessing the median measured value would err by 18% and 0.05 eV (44%), so both miss our marks. It was noticed afterwards that one measured descent probably counts from a trap at the step's brink. Counted so, r²SCAN+rVV10's median error falls to 0.10 eV (85%), which still misses. Real steps have kinks, at which descent can be easier. On flat faces, mostly of metals, r²SCAN+rVV10's barriers have a median error of 26% against 87 measurements, which misses our mark of 20%.", "Against 26 measured adsorption energies of metal atoms, nearly all on metals, r²SCAN+rVV10's median error is 26% (0.53 eV; always guessing the measured median gives 15%), and it binds too strongly in 21. That misses our mark of 10%.", "A harder search from other starts, begun on another potential, was made for 7 random cases of this sort (1 slower one had not ended, and may do worse). It changed none of 27 barriers by over 0.03 eV, and 1 more had a value in only one of the searches. Rearranged structures are only met by chance, and it met one over 0.1 eV below the usual search's lowest in none of those cases.", "In 4 random cases at steps, one more layer with a finer k-mesh and more vacuum changed barriers by a mean of 0.02 eV (4% of their mean size) and at most 0.05 eV, and adsorption energies by a mean of 0.01 eV (1% or less of their mean size) and at most 0.01 eV. It changed one case's Ehrlich–Schwoebel barriers by more, from +0.09 to -0.06 eV by a hop, and from -0.07 to -0.16 by exchange. Wider terraces weren't tried. "], "meanings": "An adsorption energy is from the clean slab and the free atom, and is negative where the atom binds. The terrace's hop runs along the step, between the first and second rows behind the edge's own. A barrier for descending counts from the lowest site at the brink, or from the terrace's if the brink has none. An Ehrlich–Schwoebel barrier is the descent's saddle less that of the terrace's hop. In an exchange the adatom takes the place of an atom of the edge, and pushes it out to the step's foot. Exchange on the terrace and along the foot isn't covered, though on some (100) faces it is the terrace's easier move.", "energies_eV": {"barrier for hopping on the terrace": {"RPBE": 0.036, "r²SCAN+rVV10": 0.043}, "barrier for hopping along the step's foot": {"RPBE": 0.231, "r²SCAN+rVV10": 0.23}, "barrier for descending by a hop": {"RPBE": 0.427, "r²SCAN+rVV10": 0.453}, "Ehrlich–Schwoebel barrier, by a hop": {"RPBE": 0.372, "r²SCAN+rVV10": 0.45}, "barrier for descending by exchange": {"RPBE": 0.736, "r²SCAN+rVV10": 0.352}, "Ehrlich–Schwoebel barrier, by exchange": {"RPBE": 0.681, "r²SCAN+rVV10": 0.349}, "energy at the step's foot, from the terrace": {"RPBE": -0.227, "r²SCAN+rVV10": -0.393}, "adsorption energy at the step's foot": {"RPBE": -2.211, "r²SCAN+rVV10": -3.286}}, "rates_per_second": {"about": "At 25, 100, 250 and 400 °C, for crossing one copy of that saddle from the site that its barrier counts from, by transition-state theory with no tunnelling or recrossing. Every method takes RPBE's prefactors, which treat the adatom alone, on a held slab, as a quantum harmonic oscillator. The prefactors haven't been checked against measurements, and an error of 0.1 eV in a barrier changes a rate 49-fold at 25 °C and 5.6-fold at 400 °C.", "hopping on the terrace": {"prefactor": "9.0e11, 9.0e11, 9.0e11, 9.0e11 (from vibrations of 1.2, 1.3 and 3.6 THz at the site, and 1.7 and 3.7 THz across the saddle)", "RPBE": "2.2e11, 2.9e11, 4.0e11, 4.8e11", "r²SCAN+rVV10": "1.7e11, 2.4e11, 3.5e11, 4.3e11"}, "hopping along the step's foot": {"prefactor": "1.3e12, 1.3e12, 1.3e12, 1.3e12 (from vibrations of 1.6, 2.3 and 3.3 THz at the site, and 2.7 and 3.3 THz across the saddle)", "RPBE": "1.7e8, 1.0e9, 7.9e9, 2.5e10", "r²SCAN+rVV10": "1.7e8, 1.0e9, 8.1e9, 2.5e10"}, "descending by a hop": {"prefactor": "9.4e11, 9.4e11, 9.4e11, 9.4e11 (from vibrations of 1.2, 1.3 and 3.6 THz at the site, and 1.8 and 3.4 THz across the saddle)", "RPBE": "5.7e4, 1.6e6, 7.2e7, 6.0e8", "r²SCAN+rVV10": "2.1e4, 7.2e5, 4.1e7, 3.8e8"}, "descending by exchange": {"prefactor": "9.0e11, 9.0e11, 9.0e11, 9.0e11 (assumed to be that for hopping on the terrace, so these rates may be tenfold off or more)", "RPBE": "3.3e-1, 1.0e2, 7.3e4, 2.8e6", "r²SCAN+rVV10": "1.0e6, 1.6e7, 3.6e8, 2.1e9"}}, "sites_and_saddles_in_RPBE": {"terrace site": {"nearest_neighbours_A": "2 Co at 2.66, 1 Co at 2.68", "distance_beyond_the_edge's_row_A": -2.8, "height_over_the_edge's_row_A": 2.28, "most_displaced_atom_of_the_slab": "Co, by 0.02 Å", "adatom's_Bader_charge_e": -0.01, "adatom's_Hirshfeld_moment_muB_along_the_top_layer's": 0.0, "change_in_the_work_function_eV": -0.36, "atoms_around_the_adatom_A": "Ag 0.00 0.00 0.00; Co -1.27 1.07 -2.07; Co 1.27 1.07 -2.07; Co 0.00 -1.08 -2.45; Co 0.00 3.14 -1.75; Co -2.51 -1.06 -2.43; Co 2.51 -1.06 -2.43"}, "saddle on the terrace": {"energy_over_the_terrace_site_eV": 0.036, "nearest_neighbours_A": "2 Co at 2.60, 1 Co at 3.06, 1 Co at 3.07", "distance_beyond_the_edge's_row_A": -3.19, "height_over_the_edge's_row_A": 2.28, "most_displaced_atom_of_the_slab": "Co, by 0.05 Å", "adatom's_Bader_charge_e": 0.0, "adatom's_Hirshfeld_moment_muB_along_the_top_layer's": 0.0, "change_in_the_work_function_eV": -0.36, "adatom's_rough_share_of_the_motion_along_the_path": 0.99, "atoms_around_the_adatom_A": "Ag 0.00 0.00 0.00; Co -0.64 1.48 -2.03; Co 0.66 -0.70 -2.42; Co -1.85 -0.67 -2.34; Co 1.88 1.43 -1.97; Co 0.65 3.54 -1.69; Co -0.61 -2.82 -2.76; Co -3.14 1.45 -2.00; Co 3.16 -0.68 -2.38"}, "site at the brink": {"energy_over_the_terrace_site_eV": -0.018, "nearest_neighbours_A": "2 Co at 2.66, 1 Co at 2.68", "distance_beyond_the_edge's_row_A": -1.39, "height_over_the_edge's_row_A": 2.27, "most_displaced_atom_of_the_slab": "Co, by 0.02 Å", "adatom's_Bader_charge_e": -0.04, "adatom's_Hirshfeld_moment_muB_along_the_top_layer's": 0.0, "change_in_the_work_function_eV": -0.33, "atoms_around_the_adatom_A": "Ag 0.00 0.00 0.00; Co -1.27 -0.34 -2.31; Co 1.27 -0.34 -2.31; Co 0.00 1.77 -2.01; Co 0.00 -2.46 -2.67; Co -2.52 1.76 -1.97; Co 2.52 1.76 -1.97"}, "saddle of the descent by a hop": {"energy_over_the_terrace_site_eV": 0.409, "nearest_neighbours_A": "2 Co at 2.60", "distance_beyond_the_edge's_row_A": 1.38, "height_over_the_edge's_row_A": 1.81, "most_displaced_atom_of_the_slab": "Co, by 0.05 Å", "adatom's_Bader_charge_e": -0.07, "adatom's_Hirshfeld_moment_muB_along_the_top_layer's": 0.02, "change_in_the_work_function_eV": -0.2, "adatom's_rough_share_of_the_motion_along_the_path": 1.0, "atoms_around_the_adatom_A": "Ag 0.00 0.00 0.00; Co -1.29 -1.03 -2.00; Co 1.30 -1.03 -2.00; Co 0.00 0.13 -3.75; Co 0.00 -3.13 -2.33; Co -1.25 2.26 -3.44; Co 1.26 2.26 -3.44"}, "saddle of the descent by exchange": {"energy_over_the_terrace_site_eV": 0.717, "nearest_neighbours_A": "1 Co at 2.62, 1 Co at 2.66, 1 Co at 2.68, 1 Co at 2.78, 1 Co at 2.83", "distance_beyond_the_edge's_row_A": -0.13, "height_over_the_edge's_row_A": 1.29, "most_displaced_atom_of_the_slab": "Co, by 2.04 Å, with its neighbours 1 Co at 2.26, 1 Co at 2.29, 1 Co at 2.57, 1 Ag at 2.62, 1 Co at 2.66 Å", "adatom's_Bader_charge_e": -0.19, "adatom's_Hirshfeld_moment_muB_along_the_top_layer's": 0.01, "change_in_the_work_function_eV": -0.12, "adatom's_rough_share_of_the_motion_along_the_path": 0.21, "atoms_around_the_adatom_A": "Ag 0.00 0.00 0.00; Co -0.74 2.27 -1.09; Co 1.22 -1.77 -1.56; Co -1.30 -1.75 -1.55; Co 2.48 0.33 -1.20; Co -2.52 0.41 -1.24; Co -0.04 -0.64 -3.35; Co 1.18 1.54 -2.91; Co -1.33 1.48 -3.12"}, "site at the step's foot": {"energy_over_the_terrace_site_eV": -0.227, "nearest_neighbours_A": "2 Co at 2.70, 1 Co at 2.74, 2 Co at 2.78", "distance_beyond_the_edge's_row_A": 2.46, "height_over_the_edge's_row_A": 0.32, "most_displaced_atom_of_the_slab": "Co, by 0.03 Å", "adatom's_Bader_charge_e": -0.05, "adatom's_Hirshfeld_moment_muB_along_the_top_layer's": 0.01, "change_in_the_work_function_eV": -0.14, "atoms_around_the_adatom_A": "Ag 0.00 0.00 0.00; Co 1.28 0.96 -2.18; Co -1.28 0.96 -2.18; Co 0.00 -1.19 -2.47; Co 1.26 -2.37 -0.71; Co -1.27 -2.37 -0.71; Co 0.00 3.06 -1.79; Co 2.52 -1.19 -2.47; Co -2.52 -1.19 -2.47"}, "saddle along the step's foot": {"energy_over_the_terrace_site_eV": 0.004, "nearest_neighbours_A": "1 Co at 2.53, 1 Co at 2.60, 2 Co at 3.00", "distance_beyond_the_edge's_row_A": 2.47, "height_over_the_edge's_row_A": 0.36, "most_displaced_atom_of_the_slab": "Co, by 0.13 Å", "adatom's_Bader_charge_e": 0.0, "adatom's_Hirshfeld_moment_muB_along_the_top_layer's": 0.01, "change_in_the_work_function_eV": -0.16, "adatom's_rough_share_of_the_motion_along_the_path": 0.98, "atoms_around_the_adatom_A": "Ag 0.00 0.00 0.00; Co 0.00 1.01 -2.32; Co 0.00 -2.48 -0.76; Co 1.24 -1.18 -2.46; Co -1.24 -1.18 -2.46; Co -2.51 0.95 -2.19; Co 2.51 0.95 -2.19; Co -2.50 -2.36 -0.75; Co 2.50 -2.36 -0.75; Co 1.26 3.08 -1.85; Co -1.26 3.08 -1.85"}}, "clean_surface": {"work_function_eV": {"RPBE": 4.58, "r²SCAN+rVV10": 4.95}, "largest_Hirshfeld_moment_of_an_atom_muB": {"RPBE": 1.91, "r²SCAN+rVV10": 1.96}}, "free_atom": {"moment_muB": {"RPBE": 1.0, "r²SCAN+rVV10": 1.0}}, "run_times": ["r²SCAN+rVV10 relaxation of a bulk metal in the DFT code (1 atoms): 13 s on 8 vCPUs (AMD EPYC).", "r²SCAN+rVV10 relaxation of a clean slab (96 atoms): 3,658 s on 16 vCPUs (Intel Xeon).", "RPBE relaxation of a bulk metal in the DFT code (1 atoms): 6 s on 8 vCPUs (AMD EPYC).", "RPBE relaxation of a clean slab, 2 runs (96 atoms): 119 to 541 s each on 16 vCPUs (Intel Xeon).", "search for sites and paths on the learned potential PET-OMat-S v1.0.0 (97 atoms): 305 s on 8 vCPUs (AMD EPYC).", "RPBE single points that steer the search in the DFT code, 8 runs (97 atoms): 17 to 20 s each on one H100.", "search for sites and paths on the learned potential PET-OMat-S v1.0.0, corrected to the DFT points so far, 6 runs (97 atoms): 177 to 331 s each on 8 vCPUs (AMD EPYC, Intel Xeon).", "RPBE points that settle a minimum, and its search for lower states, in the DFT code, 4 runs (97 atoms): 35 to 40 s each on one H100.", "RPBE points that settle a saddle, and its search for lower states, in the DFT code, 4 runs (97 atoms): 35 to 42 s each on one H100.", "RPBE single point of a clean slab, with the search for lower states, in the DFT code (96 atoms): 394 s on 16 vCPUs (AMD EPYC).", "RPBE states of a free atom in the DFT code (1 atoms): 10 s on 8 vCPUs (AMD EPYC).", "RPBE single points for the adatom's vibrations in the DFT code, 6 runs (97 atoms): 33 to 71 s each on one H100.", "r²SCAN+rVV10 single point of a clean slab, with the search for lower states, in the DFT code (96 atoms): 2,078 s on 16 vCPUs (Intel Xeon).", "r²SCAN+rVV10 states of a free atom in the DFT code (1 atoms): 31 s on 8 vCPUs (AMD EPYC).", "r²SCAN+rVV10 points that settle a minimum, and its search for lower states, in the DFT code, 4 runs (97 atoms): 64 to 170 s each on one H100.", "r²SCAN+rVV10 points that settle a saddle, and its search for lower states, in the DFT code, 4 runs (97 atoms): 131 to 227 s each on one H100.", "r²SCAN+rVV10 single points that steer the search in the DFT code, 3 runs (97 atoms): 81 to 100 s each on one H100."]}